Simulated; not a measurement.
{"formula": "NiPt8Ga2", "space_group": "C2/m", "property": "relaxed structure and formation energy", "method": {"name": "r²SCAN", "program": "our DFT code", "known_error": "On magnetic metals in our tests, it missed measured formation enthalpies by 0.08 eV per atom and volumes by 2% on average. Its competing phases and elements may have used any of our builds. Put on one zero, their energies agreed within 0.13 meV per atom in nine of ten, but about one magnetic run in fifty ended in another state."}, "notes": ["A learned potential took the relaxation's first steps, and DFT finished it. No distortion of lower symmetry was looked for, except any that an order of spins or orbitals brings, so the crystal may be unstable against one.", "The values with spin–orbit coupling rest on a further run, with no atom moved and the spins started along c. All the others leave it out. In our tests on six compounds, our DFT code and VASP differed by 0.01 eV per atom on average in the coupling's effect on the formation energy.", "The hull is built from a list of measured and predicted phases of these elements, in the same method. Most of those were relaxed by a learned potential and then loosely by DFT, which in a few left the potential's cell as it was.", "In our tests the cohesive energies of 22 transition metals missed by 0.4 eV per atom on average, and a compound carries its elements' errors in proportion.", "The states at the Fermi level are averaged over about 0.1 eV.", "A label such as Pt1 counts that element's sites, in the structure's order.", "The formation energy is relative to ferromagnetic fcc Ni, fcc Pt and α-Ga.", "Our list of phases has no other structure of this formula, so none was compared.", "r²SCAN can give a metal moments that are too large, or that the real one lacks, and can choose the wrong order."], "structure": {"cell": {"a": 14.005, "b": 3.959, "c": 6.153, "beta": 107.53}, "sites": [["Ni", "2a", 0, 0, 0], ["Pt", "4i", 0.095, 0, 0.4588], ["Pt", "4i", 0.1742, 0, 0.93], ["Pt", "4i", 0.3497, 0, 0.7805], ["Pt", "4i", 0.4573, 0, 0.2634], ["Ga", "4i", 0.2822, 0, 0.342]], "relaxed_in": "r²SCAN", "before_relaxation": {"source": "a calculated one from the Alexandria database", "space_group": "C2/m", "cell": {"a": 14.093, "b": 3.999, "c": 6.214, "beta": 107.48}, "sites": [["Ni", "2a", 0, 0, 0], ["Pt", "4i", 0.0954, 0, 0.4578], ["Pt", "4i", 0.1755, 0, 0.9273], ["Pt", "4i", 0.352, 0, 0.7859], ["Pt", "4i", 0.4567, 0, 0.2638], ["Ga", "4i", 0.2809, 0, 0.3439]]}}, "values": {"formation_energy_eV_per_atom": -0.295, "energy_above_hull_meV_per_atom": 87, "cohesive_energy_eV_per_atom": 5.37, "band_gap_eV": 0.0, "states_at_fermi_level_per_eV_per_atom": 0.74, "unenhanced_sommerfeld_coefficient_mJ_per_K2_per_mol_of_atoms": 1.74, "density_g_per_cm3": 17.96, "volume_Å3_per_atom": 14.79, "magnetic_order": "ferromagnetic", "kind_of_order_is_decided_in_this_method": true, "net_moment_μB_per_formula_unit": 1.25, "formation_energy_with_spin_orbit_eV_per_atom": -0.273, "band_gap_with_spin_orbit_eV": 0.0, "states_at_fermi_level_with_spin_orbit_per_eV_per_atom": 0.75, "dimensions_of_bonding": 3, "is_polar": false, "nearest_neighbours_Å": {"Pt–Ga": 2.53, "Ni–Pt": 2.6}, "neighbours": {"Ni": "12 Pt at 2.60 to 2.91 Å [cuboctahedron]", "Pt1": "3 Ga (2 at 2.67 and 1 at 2.92 Å), 8 Pt at 2.72 to 2.86 Å and 1 Ni at 2.73 Å [cuboctahedron]", "Pt2": "3 Ga (1 at 2.53 and 2 at 2.78 Å), 1 Ni at 2.60 Å and 8 Pt at 2.72 to 2.87 Å [cuboctahedron]", "Pt3": "3 Ga (1 at 2.58 and 2 at 2.66 Å), 7 Pt at 2.72 to 2.90 Å and 2 Ni at 2.91 Å [cuboctahedron]", "Pt4": "1 Ga at 2.64 Å, 9 Pt at 2.72 to 2.90 Å and 2 Ni at 2.74 Å [cuboctahedron]", "Ga": "10 Pt at 2.53 to 2.92 Å and 2 Ga at 3.09 Å [cuboctahedron]"}, "shortest_distances_of_other_pairs_Å": {"Ni–Ga": 3.88, "Ni–Ni": 3.96}, "lowest_mixture_of_other_formulas": [{"formula": "Pt3Ga", "space_group": "P4/mbm", "share_of_atoms": 0.727, "formation_energy_eV_per_atom": -0.48, "structure_is_from": "the Materials Project"}, {"formula": "NiPt2", "space_group": "I4/mmm", "share_of_atoms": 0.273, "formation_energy_eV_per_atom": -0.125, "structure_is_from": "Alexandria"}], "energy_above_that_mixture_meV_per_atom": 87}, "run_times": {"relaxation_and_ground_state": ["The learned potential PET-OMat, first guess at the structure, which DFT may not use (11 atoms): 9 s on 4 vCPUs (AMD EPYC).", "Our DFT code, r²SCAN single point, 2 runs (11 atoms): 27 s (200 k-points, light settings) and 56 s (72 k-points, spin-polarised) on 4 vCPUs (Intel Xeon).", "Our DFT code, r²SCAN single point, 15 runs (spin-polarised): from 9 s (11 atoms, 288 k-points, light settings) to 94 s (22 atoms, 144 k-points, light settings) on 16 vCPUs, summing to 12 min.", "Our DFT code, r²SCAN relaxation (11 atoms, 240 k-points, spin-polarised, 6 steps): 59 s on 16 vCPUs (Intel Xeon).", "Our DFT code, r²SCAN single point with band energies (11 atoms, 640 k-points, bands at 404 k-points, spin-polarised): 76 s on 16 vCPUs (Intel Xeon).", "Our DFT code, r²SCAN single point with density of states (11 atoms, 135 k-points, 1,080-point k-mesh for the density of states, spin-polarised): 15 s on 16 vCPUs (AMD EPYC).", "Our DFT code, r²SCAN+SOC single point with density of states (11 atoms, 135 k-points, 1,080-point k-mesh for the density of states): 1.9 min on 16 vCPUs (Intel Xeon).", "Together these used 4.4 vCPU-hours."]}}